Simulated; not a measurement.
{"formula": "La5IrAu2N", "space_group": "Cmc2_1", "property": "plasma frequency and Fermi velocity", "method": {"name": "r²SCAN", "program": "The DFT code and BoltzTraP2 26.3.1", "known_error": "In our tests on 28 metals, its plasma frequencies missed the measured ones by 13% in the median and were mostly too high, most of all in the magnets Fe and FeSn, at 1.7 and 2.6 times the measured."}, "notes": ["BoltzTraP2 interpolated the bands from 3790 irreducible k-points. The sums over the Fermi surface are at 300 K, without spin–orbit coupling. The plasma frequency is Drude's, unscreened. All electrons are taken to have one mean free path λ, which isn't calculated. Correlations that make electrons heavier are left out."], "values": {"plasma_frequency_eV": 1.74, "rms_fermi_velocity_1e5_m_per_s": 2.15, "resistivity_times_mean_free_path_1e-16_ohm_m2": 39.6, "lowest_plasma_frequency_eV": 1.38, "highest_plasma_frequency_eV": 2.02, "resistivity_times_mean_free_path_along_best_axis_1e-16_ohm_m2": 31.2, "resistivity_times_mean_free_path_along_worst_axis_1e-16_ohm_m2": 55.1}, "structure": {"cell": {"a": 4.177, "b": 18.097, "c": 13.352}, "sites": [["La", "4a", 0, 0.0032, 0], ["La", "4a", 0, 0.1435, 0.2283], ["La", "4a", 0, 0.1827, 0.6113], ["La", "4a", 0, 0.219, 0.9026], ["La", "4a", 0, 0.4586, 0.2375], ["Ir", "4a", 0, 0.2953, 0.257], ["Au", "4a", 0, 0.3679, 0.5477], ["Au", "4a", 0, 0.3932, 0.9054], ["N", "4a", 0, 0.0482, 0.6533]], "relaxed_in": "r²SCAN", "starting_structure": "a calculated one from the Alexandria database"}, "ground_state": {"method": "r²SCAN", "program": "dft", "energy_above_hull_meV_per_atom": 21, "magnetic_order": "none"}, "notes_on_the_results": {"notes": ["The plasma frequency is 2.02 eV along c, 1.75 along a and 1.38 along b, with a root mean square of 1.74. On their own k-mesh, these sums have 0.70 states per eV and atom at the Fermi level.", "The resistivity times λ is 31.2 × 10⁻¹⁶ Ω m² along c, 39.2 along a and 55.1 along b, with a harmonic mean of 39.6."]}, "run_times": {"this_property": ["r²SCAN single point with band energies, 16 runs (18 atoms, 120 k-points): from 40 s (bands at 48 k-points) to 4.7 min (bands at 320 k-points) on 16 vCPUs, summing to 41 min.", "BoltzTraP2, band interpolation and Boltzmann transport, 5 runs (18 atoms, 9 bands): from 3 s (48 irreducible k-points) to 9 s (1,405 irreducible k-points) on 4 vCPUs (AMD EPYC), summing to 25 s.", "BoltzTraP2, band interpolation and Boltzmann transport (18 atoms, 9 bands, 3,790 irreducible k-points): 42 s on 32 vCPUs (AMD EPYC).", "Together these used 11 vCPU-hours."]}}